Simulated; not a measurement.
{"formula": "Ag2NiO2", "space_group": "R-3m", "property": "core-level shift in X-ray photoemission", "of": {"line": "Ag 3d", "reference": "silver, in space group 225"}, "method": {"name": "r²SCAN without a U or spin–orbit coupling, with a core electron lifted to the Fermi level on one atom in a supercell of 160 atoms, and the valence electrons relaxed (ΔSCF). Our own script subtracts the reference crystal's result", "program": "VASP 6.6.1", "known_error": "Our only tests on magnets were ten lines of Fe, Co, Ni, NiO, Co₃Sn₂S₂, CuBi₂O₄ and VN (to which r²SCAN gives moments), of which divalent Cu's lay 1.5 eV below the measured one, and the others from 0.7 below to 0.4 above, while in ionic oxides without moments most lines were about 1 eV too high."}, "notes": ["A positive shift is a higher binding energy than the reference's. The initial-state part is from the level's depth in the ground state, and the screening part is positive where the hole is screened less well than in the reference. Satellites, vibrations and surfaces are left out.", "The level's depth is from the crystal's own cell, and the screening part from two runs of the supercell with the same settings, with the hole and without. There the hole's atom is a species of its own, and the others may have softer PAW files.", "The reference was calculated at its measured structure.", "The remaining notes are on the crystal's structure and ground state.", "r²SCAN+U can choose the wrong magnetic order, or give one to a crystal that really has none."], "caution": "Some of these results are doubtful; see the notes after them.", "values": {"binding_energy_from_the_fermi_level_eV": 367.5, "binding_energy_shift_eV": -0.8, "initial_state_part_eV": -1.0, "screening_part_eV": 0.2, "counted_from": "the Fermi level", "reference_counted_from": "the Fermi level"}, "structure": {"cell": {"a": 2.967, "c": 23.437}, "sites": [["Ag", "6c", 0, 0, 0.2146], ["Ni", "3a", 0, 0, 0], ["O", "6c", 0, 0, 0.3788]], "relaxed_in": "r²SCAN+U (U = 2.4 eV on Ni)", "starting_structure": "a measured one from the Crystallography Open Database"}, "ground_state": {"method": "r²SCAN+U", "program": "our DFT code", "energy_above_hull_meV_per_atom": 32, "magnetic_order": "antiferromagnetic"}, "notes_on_the_results": {"notes": ["The spins were started in the crystal's antiferromagnetic order, but without its U. The reference, silver, is calculated with no moments allowed, so any shift includes what the moments themselves do.", "A magnetic oxide or halide that has no gap here may be a false metal, whose orbitals can rearrange throughout the supercell once the hole lowers the symmetry, and so make the hole too cheap. A cell of 40 atoms gives the same cost within 0.1 eV, which shows no sign of such a rearrangement. It doesn't tell whether the real crystal has a gap.", "The remaining notes are on the crystal's structure and ground state.", "The crystal comes out as a metal with its U, which suits insulators: a U favours moments, and an order of charges or orbitals that would open a gap can be missed."]}, "run_times": {"this_property": ["VASP, r²SCAN ground state with its core levels, 2 runs: 19 s (1 atom, 23×23×23 k-mesh) and 7.1 min (10 atoms, 968 k-points, spin-polarised) on 16 vCPUs (AMD EPYC).", "VASP, r²SCAN ΔSCF core-level binding energy from a ground state and a core-hole run, 3 runs: from 3.0 min (27 atoms, 4×4×4 k-mesh) to 6.3 h (160 atoms, 16 k-points, spin-polarised) on 16 vCPUs, summing to 6.6 h.", "Together these used 108 vCPU-hours.", "Its runs, timed or not, include those on its reference."]}}